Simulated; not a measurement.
{"formula": "Ho2Rh3Sn5", "space_group": "Cmc2_1", "property": "electric field gradients and quadrupole couplings", "method": {"name": "r²SCAN", "program": "our DFT code", "known_error": "In our tests on 74 crystals, 83 quadrupole couplings of various elements lay typically 10% from the measured ones, and within 25% four times in five, though small ones can be far off."}, "notes": ["The gradients are for atoms at rest. Vzz is the tensor's principal value of largest size. A site's number counts its element's sites in the structure's order.", "Spin–orbit coupling is left out, which can move the gradients at and beside Sn. In our tests it moved some heavy elements' by next to nothing, and Bi's in Bi₂Se₃ by over half.", "In our tests on five metals of lanthanides with 4f in the core, each relaxed in both codes, our DFT code's and VASP's gradients at atoms other than the lanthanide and Pt differed by up to a quarter, and small ones and their asymmetries by more.", "The remaining notes are on the crystal's structure and ground state.", "Ho is calculated as trivalent, with its 4f electrons held in the core, so their moment and levels are left out. Its PAW file is pslibrary's, regenerated with an added f projector that was set by agreement with VASP.", "The ground state's values with spin–orbit coupling are our DFT code's without it, plus the changes that VASP finds in r²SCAN, since our DFT code can't add it with our PAW files that hold 4f electrons in the core."], "caution": "Some of these results are doubtful; see the notes after them.", "structure": {"cell": {"a": 4.389, "b": 26.331, "c": 7.206}, "sites": [["Ho", "4a", 0, 0.0247, 0], ["Ho", "4a", 0, 0.3287, 0.0241], ["Rh", "4a", 0, 0.1064, 0.7463], ["Rh", "4a", 0, 0.2775, 0.5313], ["Rh", "4a", 0, 0.4498, 0.7772], ["Sn", "4a", 0, 0.0963, 0.3757], ["Sn", "4a", 0, 0.2053, 0.8159], ["Sn", "4a", 0, 0.2099, 0.245], ["Sn", "4a", 0, 0.3801, 0.4936], ["Sn", "4a", 0, 0.4528, 0.1612]], "relaxed_in": "r²SCAN", "starting_structure": "a calculated one from the Materials Project"}, "values": {"sites": {"Ho1": {"Vzz_1e21_V_per_m2": null}, "Ho2": {"Vzz_1e21_V_per_m2": null}, "Rh1": {"Vzz_1e21_V_per_m2": 4.17, "asymmetry": 0.22, "Vzz_axis": "at 61° to its shortest bond (to Sn)"}, "Rh2": {"Vzz_1e21_V_per_m2": -1.02, "asymmetry": 0.76, "Vzz_axis": "along a"}, "Rh3": {"Vzz_1e21_V_per_m2": 2.03, "asymmetry": 0.38, "Vzz_axis": "at 81° to its shortest bond (to Sn)"}, "Sn1": {"Vzz_1e21_V_per_m2": 21.2, "asymmetry": 0.07}, "Sn2": {"Vzz_1e21_V_per_m2": 7.1, "asymmetry": 0.18}, "Sn3": {"Vzz_1e21_V_per_m2": 12.2, "asymmetry": 0.37}, "Sn4": {"Vzz_1e21_V_per_m2": -10.5, "asymmetry": 0.99}, "Sn5": {"Vzz_1e21_V_per_m2": 6.24, "asymmetry": 0.08}}}, "ground_state": {"method": "r²SCAN", "program": "our DFT code", "energy_above_hull_meV_per_atom": 0, "magnetic_order_without_4f_moments": "none"}, "notes_on_the_results": {"notes": ["In 10²¹ V/m², Vzz comes out as −5.47 (asymmetry 0.84) at Ho1 and +8.58 (asymmetry 0.77) at Ho2. That isn't given as a value, since the 4f electrons are frozen as a round shell, which leaves out their own gradient.", "At Rh2, a coarser mesh of k-points changes the gradient by 16%.", "At Rh3, a coarser mesh of k-points changes the gradient by 7%.", "By Löwdin's projections, Rh1's d orbitals hold 8.49 electrons, and dxy + dx²−y² − (dxz + dyz)/2 − dz² is +0.05, with z along the axis of Vzz; Rh2's d orbitals hold 8.51 electrons, and dxy + dx²−y² − (dxz + dyz)/2 − dz² is 0.00, with z along the axis of Vzz; Rh3's d orbitals hold 8.49 electrons, and dxy + dx²−y² − (dxz + dyz)/2 − dz² is +0.03, with z along the axis of Vzz. These counts move charge from anions to cations, so they compare only between sites with like neighbours, and to about 0.03 electron. A positive imbalance makes Vzz more positive, but uneven p orbitals, which aren't counted, often outweigh it.", "At Sn1, Sn2, Sn3, Sn4 and Sn5, a coarser mesh of k-points may change the gradient by up to a quarter, or by 0.04 × 10²¹ V/m² where it is small.", "Where the asymmetry is near 1, Vzz's sign and axis say little."]}, "run_times": {"this_property": ["Our DFT code, r²SCAN single point with electric field gradients, 2 runs (20 atoms): 52 s (288 k-points) and 83 s (450 k-points) on 16 vCPUs (AMD EPYC).", "Our DFT code, r²SCAN single point (20 atoms, 288 k-points): 70 s on 16 vCPUs (AMD EPYC).", "Together these used 55 vCPU-minutes."]}}